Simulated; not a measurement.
{"formula": "ZrSeS", "space_group": "P3m1", "property": "the gap in a hybrid that is tuned to an exact condition in this crystal", "method": {"name": "an optimally tuned hybrid, starting from the crystal as relaxed in r²SCAN+rVV10", "program": "Our DFT code; Quantum ESPRESSO 7.5 and the patched development version 8.0dev_s227 for the tuning; Wannier90 4.0.3", "run_in": "an optimally tuned hybrid with spin–orbit coupling", "in_general": "It is a PBE-based variant of Wing et al.'s hybrid (arXiv:2012.03278). Exact exchange has a share 1/ε∞ at long range. At short range it is tuned until removing an electron from a valence Wannier function costs its level's depth. Elements beyond Ni bring spin–orbit coupling. On 16 simple solids' measured cells, ours missed measured gaps by 0.13 eV on average, 0.4 at worst, allowing for omitted zero-point motion. Quantum ESPRESSO gives the energies, Wannier90 the function, pydefect the images' term and our DFT code the bands. Our own scripts find the share and the function's level and spread, and take spin–orbit coupling and off-mesh edges from a simpler hybrid.", "caveats": ["With r²SCAN's permittivity in place of a hybrid's, this version's gaps lay 0.1 eV under the published method's on average in 16 solids, and 0.3 eV under at most.", "Real crystals have S and Se mixed at random. This is an ordered model, with S on one side of each layer and Se on the other."]}, "notes": ["The crystal as relaxed in r²SCAN+rVV10 was calculated, with no atom moved, in a hybrid based on PBE whose share of exact exchange changes smoothly with the distance between electrons, from one value to another, and is half-way at 1.3 Å. That distance, set by a range parameter of 0.2 per bohr, is held fixed. Quantum ESPRESSO and Wannier90 tuned the share, and our DFT code gave the bands."], "caution": "Some of these results are doubtful; see the notes after them.", "structure": {"cell": {"a": 3.731, "c": 6.029}, "sites": [["Zr", "1a", 0, 0, 0], ["Se", "1b", "1/3", "2/3", 0.2686], ["S", "1c", "2/3", "1/3", 0.7697]], "relaxed_in": "r²SCAN+rVV10", "starting_structure": "a calculated one from the Materials Project"}, "values": {"band_gap_by_the_optimally_tuned_hybrid_in_eV": 1.34, "excess_of_the_least_direct_gap_over_the_band_gap_by_the_optimally_tuned_hybrid_in_eV": 0.72, "tuned_share_of_exact_exchange_at_short_range_in_%": 27.4, "spread_of_the_Wannier_function_that_it's_tuned_on_in_Å²": 2.81}, "notes_on_the_results": {"notes": ["At long range the share is 10.5%, the inverse of the electronic permittivity, which by perturbation theory in r²SCAN is 9.52, the mean of the principal values 5.63, 11.46 and 11.46. One share is a rough description of screening that differs so much by direction.", "The share at short range was tuned on a Wannier function of the topmost isolated valence bands (6 per formula unit). Of the functions nearest to Se, which make up 67% of the levels near the valence top, it had the highest mean level in a first trial. Its centre is at Se, and its spread is 2.81 Å². The functions nearest to S make up 33%, and tuning on one of them could move the gap by a few tenths of an eV or more.", "In exact theory, taking an electron out of the highest filled level costs just that level's depth. A solid's bands are too spread out to show whether a hybrid obeys this, so it is asked of the function. In a cell of 36 atoms, with 0.24 eV added for the hole's periodic images, taking the electron out cost 0.06 eV more than the depth at a share of 24%, and 0.01 eV less than the depth at a share of 28%. A straight line through those gives the tuned share, 27.4%. An error of a tenth in the images' term would move that by 1.4 points.", "Band gap in the tuned hybrid, with spin–orbit coupling: 1.34 eV, indirect, from Γ to L. The least direct gap is 2.06 eV, at Γ. Without the coupling the band gap is 1.47 eV."]}, "run_times": {"this_calculation": ["Our DFT code, r²SCAN DFPT permittivity and Born charges with their ground state (3 atoms, 243 k-points, 1,125-point k-mesh for the density and further k-points of its own for the field's response): 23 s on 4 vCPUs (AMD EPYC 9R05).", "pydefect, image-charge correction: 2 s on 4 vCPUs (AMD EPYC).", "Our DFT code, PBE-based global hybrid single point (3 atoms, 243 k-points): 13 s on 16 vCPUs (AMD EPYC).", "Our DFT code, PBE-based global hybrid single point with band energies (3 atoms, 243 k-points, bands at 3 k-points): 28 s on 16 vCPUs (AMD EPYC).", "Our DFT code, range-separated hybrid single point (3 atoms, 243 k-points): 12 s on 16 vCPUs (AMD EPYC).", "Our DFT code, r²SCAN+SOC single point with band energies (3 atoms, 196 k-points, with a search for the band edges over many further k-points): 7 s on 4 vCPUs (AMD EPYC).", "Our DFT code, PBE-based global hybrid+SOC single point with band energies (3 atoms, 243 k-points, bands at 1 k-point): 62 s on 16 vCPUs (AMD EPYC)."]}}